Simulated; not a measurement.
{"film": "amorphous InGaZnO₄ (cooled at 270 K/ps)", "defect": "one added H", "method": "Plane-wave PAW DFT in VASP 6.6.1, with the potentials In_d, Ga_d_GW, Zn, O and H, at 450 eV, in a periodic amorphous cell of about 72 metal atoms, made self-consistent at the one k-point (¼, ¼, ¼). Each run begins with a rough one in PBEsol, which in a charged cell gives a BRMIX warning, as it starts from neutral atoms. Every run is a single point at a structure that r²SCAN relaxed in our DFT code, in a cell that a learned potential had quenched. A defect's structure is a minimum from a search about one site. It needn't be the lowest there, nor its charge the stable one. The cell has one defect for about 100 O, and a uniform background cancels any charge. Its O are matched to the perfect film's by the least movement, which also names any vacant site, and a distance from the defect is from the nearest of that site and its H. r²SCAN and LAK are meta-GGAs, and HSE06 is a screened hybrid. A quadrupole coupling, as NMR sees it, is C_Q = eQV_zz/h, where V_zz is the largest principal value in size of the electric field gradient at the nucleus, with the atoms at rest and no spin. η is that tensor's asymmetry, from 0 to 1, and near 1 the sign of C_Q means little. Q is 2.85783 for ²H, −25.58 for ¹⁷O, 772 for ¹¹⁵In, 107 for ⁷¹Ga and 122 for ⁶⁷Zn, in mb (Pyykkö, Mol. Phys. 116, 1328, 2018), the last good to 8%. The cores are frozen, so their polarisation is left out. The atoms described are any H, any hydroxyl's O, the nearest metal to any H on metal and, where electrons are trapped, the nearby metal or pair of metals whose spheres gain most s electrons in r²SCAN. Beside an H, those must also match the metals that hold the electrons in our DFT code. If that leaves no O or no metal, the most changed one is added, which is that within 4 Å whose 1s level the defect moves most, up or down. In, Ga and Zn count as bonded to O within 2.65, 2.35 and 2.5 Å, and to H within 2.45, 2.2 and 2.25, and H to O within 1.3.", "film's_making": "The film is modelled by 8 cubic, periodic and stoichiometric cells of 168 atoms, with no surface and no hydrogen of their own. A learned potential cooled each from a melt, at 270 K/ps from 1,900 to 700 K, at no pressure. r²SCAN relaxed the cells to zero pressure, though a cube keeps a shear stress of about 1 GPa, and aged them: it put a vacancy (neutral, and +2) or a proton at each O, or a hydride beside each metal atom, relaxed, undid that and relaxed again, and kept any form that was over 0.04 eV lower with no O–O or metal–metal bond. A wider search can still find lower ones. A sputtered or ALD film isn't made so, and its structure may differ.", "known_errors": "Against PySCF's r²SCAN with all electrons in 11 small molecules, the gradients at In, Ga and Zn were on average 10 to 12% too small with the usual potentials, and 2 to 4% with semicore ones, which free the next s and p shells. With either they were about 4% too small at O, and 3% too large at H. In four cells of amorphous InGaZnO₄, semicore potentials raised In's by 10%, Ga's by 9% and Zn's by 4%. No value here is corrected for that. In five defects' cells with the usual potentials, a cutoff of 600 eV or four k-points moved an element's in r²SCAN by under 1% on average. No larger cell was tried, and no second code has repeated a film.", "lab_check": "Against seven measured couplings of Zn, Ga and O in crystalline oxides and hydroxides, r²SCAN's median miss was 20%, which misses our bar of 15%, LAK's 20% and HSE06's 18%. r²SCAN's were 20 to 26% too small at three Ga, 43% at the one Zn, and up to 17% too large at three O. With semicore potentials, which we tried afterwards, its median miss was 18%. We found none at In or H, or in a film.", "series": "Quadrupole couplings: added H atoms in amorphous InGaZnO₄ (cooled at 270 K/ps)", "cell": {"name": "cell 3, site 91", "atoms_with_no_defect": "In24 Ga24 Zn24 O96", "side_Å": 13.01, "film's_density_g/cm³": 5.75}, "charge": "−1", "hydrogen_is": "a hydroxyl", "atoms_within_4_Å_of_the_defect_or_described_below,_by_their_numbers_in_this_cell,_xyz_in_Å": "H 168: 0.00 0.00 0.00; O 83: -0.57 0.67 -0.40; O 91: 1.88 -0.52 0.27; Zn 58: 0.66 2.27 -0.42; Ga 40: -2.31 -0.03 -0.79; Ga 37: 1.27 -1.05 1.94; O 132: -0.54 -1.39 2.19; In 21: 0.54 0.18 -2.59; Zn 70: 1.35 -2.02 -1.17; O 143: -1.55 -0.75 -2.51; O 104: 1.87 2.41 1.11; O 165: -3.08 0.73 0.86; O 146: -0.88 1.99 2.53; O 134: 1.76 2.04 -2.06; O 79: -2.97 -1.75 -0.39; O 75: 1.34 0.32 3.19; O 111: 0.35 -3.46 -0.23; Ga 30: 0.97 2.08 2.67; In 11: -1.80 0.14 3.12; Zn 49: -1.61 -3.27 -0.19; Ga 25: 3.70 -0.07 0.17; O 147: -0.41 3.77 -0.32", "about_this_form": ["This form is a minimum in r²SCAN, but not in HSE06. Relaxing it in HSE06 in our DFT code led to another structure, with a move of 0.7 Å and a formation energy about 0.2 eV lower. All values here, HSE06's included, are at r²SCAN's structure.", "In r²SCAN this form's highest filled level lies over the conduction edge or within 0.3 eV of it, so in a larger cell the band may take its electrons.", "Its H is bonded as at charge +1, and metals nearby trap the two further electrons. Except in Ga-rich films with no In, such forms nearly always lie over their site's form at +1 in HSE06, even with the Fermi level at the conduction edge."], "nuclei": [{"nucleus": "²H of atom 168", "is": "a hydroxyl's H", "neighbours_(and_how_many_O_each_metal_has)": "nearest O at 0.971 and 1.97 Å; its O has Ga at 1.92 Å (5 O), Zn at 2.01 Å (4 O), In at 2.50 Å (5 O)", "C_Q_MHz": {"r²SCAN": 0.278, "LAK": 0.278, "HSE06": 0.279}, "η": {"r²SCAN": 0.05, "LAK": 0.05, "HSE06": 0.05}}, {"nucleus": "¹⁷O of atom 83", "is": "a hydroxyl's O", "neighbours_(and_how_many_O_each_metal_has)": "Ga at 1.92 Å (5 O), Zn at 2.01 Å (4 O), In at 2.50 Å (5 O); H at 0.971 Å", "from_the_defect_Å": 0.97, "in_the_perfect_film": "Ga at 1.84 Å (5 O), Zn at 1.92 Å (4 O), In at 2.10 Å (5 O)", "moved_from_there_Å": 0.28, "in_the_perfect_film_in_r²SCAN": {"C_Q_MHz": -4.1, "η": 0.98}, "C_Q_MHz": {"r²SCAN": 6.69, "LAK": 6.7, "HSE06": 6.93}, "η": {"r²SCAN": 0.75, "LAK": 0.85, "HSE06": 0.71}}, {"nucleus": "¹¹⁵In of atom 21", "is": "a metal with a share of the trapped electrons", "neighbours": "O at 2.14, 2.28, 2.29, 2.37 and 2.50 Å; nearest metal Zn at 2.75 Å", "from_the_defect_Å": 2.65, "in_the_perfect_film": "O at 2.09, 2.10, 2.13, 2.19 and 2.20 Å; nearest metal Zn at 2.89 Å", "moved_from_there_Å": 0.33, "s_electrons_gained_in_r²SCAN": 0.17, "in_the_perfect_film_in_r²SCAN": {"C_Q_MHz": 207, "η": 0.96}, "C_Q_MHz": {"r²SCAN": -289, "LAK": -302, "HSE06": -317}, "η": {"r²SCAN": 0.58, "LAK": 0.56, "HSE06": 0.56}}], "other_atoms_within_4_Å": {"columns": "the atom (and its neighbours), its distance from the defect in Å, C_Q in MHz in the perfect film in r²SCAN, the same here in r²SCAN, LAK and HSE06, and η here in r²SCAN", "rows": ["O 91 (Ga2Zn) 1.97 5.58 4.92 4.69 4.99 0.63", "Zn 58 (4 O) 2.40 22.6 -14.8 -15.0 -15.4 0.86", "Ga 40 (5 O) 2.45 -16.3 2.9 2.9 3.0 0.47", "Ga 37 (4 O) 2.55 -15.5 16.8 16.8 17.4 0.64", "O 132 (In2Ga) 2.65 4.14 3.90 3.62 4.10 0.35", "Zn 70 (4 O) 2.70 44.9 15.4 15.6 15.6 0.81", "O 143 (In2GaZn) 3.04 -2.95 2.33 2.14 -2.41 0.82", "O 104 (Ga2Zn) 3.25 5.04 5.20 4.87 5.38 0.77", "O 165 (InGa2, was In2Ga2) 3.28 3.30 3.47 3.30 3.62 0.28", "O 146 (In2Ga) 3.34 5.46 5.64 5.24 5.95 0.56", "O 134 (In2GaZn) 3.39 -2.40 -2.57 -2.43 -2.77 0.66", "O 79 (GaZn3) 3.47 2.32 2.08 2.03 2.13 0.56", "O 75 (InGa2) 3.48 5.64 5.59 5.22 5.77 0.15", "O 111 (InZn3) 3.48 1.42 -1.00 -0.95 -0.94 0.97", "Ga 30 (4 O) 3.52 9.4 9.8 9.8 10.3 0.47", "In 11 (5 O, was 6 O) 3.61 253 246 245 259 0.90", "Zn 49 (4 O) 3.65 20.5 21.4 21.8 21.8 0.52", "Ga 25 (4 O) 3.71 -16.2 -13.9 -13.9 -14.5 0.70", "O 147 (InZn2) 3.81 4.22 -4.40 -3.95 -4.65 0.90"]}, "run_times": ["r²SCAN ground state, with core levels and field gradients, in VASP, 2 runs (168 to 169 atoms): 597 to 626 s each on 16 vCPUs (AMD EPYC).", "LAK ground state, with core levels and field gradients, in VASP (169 atoms): 956 s on 16 vCPUs (Intel Xeon).", "HSE06 ground state, with core levels and field gradients, in VASP (169 atoms): 2,866 s on 16 vCPUs (Intel Xeon)."]}